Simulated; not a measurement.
{"material": "Cd(0001) on TaN-ended TaN(10−11) (tungsten carbide structure)", "family": "metal films on conducting carbides and nitrides", "design": {"metal": "Cd(0001)", "substrate": "theta-TaN(10-11):TaN"}, "interface": "Cd(0001) on TaN-ended TaN(10−11) (tungsten carbide structure)", "metal_structure": "hcp", "model": "A clean film on a clean face, at 0 K. It is strained to a common cell with at least six of its atoms to a layer, and never to a smaller one or a multiple of that, even where the two lattices match, so it usually meets the face at many different sites. The work of adhesion is the work to part them, or twice the metal's surface energy if that is less. The contact angle follows from it by the Young–Dupré equation.", "method": "r²SCAN+rVV10 with PAW at 450 eV, in the DFT code. The learned potential PET-MAD searched for the face's reconstruction and the film's placing, and DFT relaxed the lowest that it found, with the ceramic's lower half held and the film's outer layers rigid. There is no dipole correction. Each material's crystal and surface energy, and an insulator's band edges, were calculated once beforehand, and aren't among this design's timed runs.", "check_against_measurements": {"summary": "The work of adhesion was compared with published wetting, mostly read at second hand (Samsonov 1980, Xiao 1996, Nicholas 1998, Frage 2002, and others). Nearly all is of liquid drops, whose works were divided by 0.78, the median ratio of the liquids' measured tensions to the calculated surface energies. Only six pairs on these crystals were scored, too few for a verdict. Changes between Ag, Cu, Co and Ni on TiN were 0.89 J/m² off, against 1.68 for predicting none. The one change of substrate was 2.7 J/m² off, against a single doubtful angle for Co on ZrN, so the least change is supported only for a change of metal. On TiN and TiC, Ag, Cu, Co and Sn came out 0.5 to 1.2 J/m² too high. Pairs that reacted in the laboratory or were disputed were left out, though some are allowed here, such as Co on TiC. The angle was not scored, and the height is unchecked. Those six are all on the rock salt structure. Two that were found later, Cu on Mo₂C and Ag on Ti₂SnC, were missed by 0.1 and 0.2 J/m². The second was calculated to wet fully, so its value is just twice silver's surface energy. The other structures are unchecked, as are films of Sb, Bi and compounds.", "properties": {"work of adhesion": {"bar": "missed, with an error in a change of 1.30 J/m² where at most 0.45 was allowed, on 4 independent changes where 8 were needed", "least_change_taken_as_resolved": "1.5 J/m²"}}}, "warnings": ["This face's ending names its highest atoms, or an ionic crystal's highest cation, which needn't make up its whole outer plane."], "work_of_adhesion_J_per_m2": 0.92, "work_to_part_J_per_m2": 1.46, "work_to_part_before_sides_relax_J_per_m2": 1.7, "work_to_part_by_PET_MAD_J_per_m2": 1.24, "given_back_as_sides_relax_J_per_m2": {"film": 0.11, "ceramic": 0.13}, "contact_angle_degrees": 0, "metal_surface_energy_J_per_m2": 0.46, "ceramic_surface_energy_mean_of_both_faces_J_per_m2": 3.71, "first_layer_above_highest_ceramic_atom_angstrom": 2.53, "first_layer_to_nearest_ceramic_atom": {"Cd–N": {"least_angstrom": 2.42, "mean_angstrom": 2.88, "film_atoms": 12, "film_atoms_near_the_least": 6, "near_means_within_angstrom": 0.35}, "Cd–Ta": {"least_angstrom": 2.97, "mean_angstrom": 3.06, "film_atoms": 12, "film_atoms_near_the_least": 12, "near_means_within_angstrom": 0.35}}, "in_the_top_angstrom_of_a_cell_of_the_bare_face": "1 N and 1 Ta", "area_angstrom2": 90.0, "film_principal_strains": [0.0008, -0.0186], "angle_as_laid_between_film_shortest_in_plane_bond_and_face_shortest_repeat_degrees": 18.9, "k_mesh": [4, 2, 1], "crystals": ["TaN is indexed in P-6m2, with a = 2.930 Å, c = 2.880 Å, as DFT relaxed it. It started from the Crystallography Open Database's entry 1538016, which PET-MAD relaxed first."], "structure_relaxed_by_PET_MAD": {"cell_angstrom": [[5.153, -2.737, 0.0], [7.102, 13.686, 0.0], [0.0, 0.0, 29.917]], "elements": ["N", "N", "N", "N", "N", "N", "N", "N", "Ta", "Ta", "Ta", "Ta", "Ta", "Ta", "Ta", "Ta", "N", "N", "N", "N", "N", "N", "N", "N", "Ta", "Ta", "Ta", "Ta", "Ta", "Ta", "Ta", "Ta", "N", "N", "N", "N", "N", "N", "N", "N", "Ta", "Ta", "Ta", "Ta", "Ta", "Ta", "Ta", "Ta", "N", "N", "N", "N", "N", "N", "N", "N", "Ta", "Ta", "Ta", "Ta", "Ta", "Ta", "Ta", "Ta", "N", "N", "N", "N", "N", "N", "N", "N", "Ta", "Ta", "Ta", "Ta", "Ta", "Ta", "Ta", "Ta", "Cd", "Cd", "Cd", "Cd", "Cd", "Cd", "Cd", "Cd", "Cd", "Cd", "Cd", "Cd", "Cd", "Cd", "Cd", "Cd", "Cd", "Cd", "Cd", "Cd", "Cd", "Cd", "Cd", "Cd", "Cd", "Cd", "Cd", "Cd", "Cd", "Cd", "Cd", "Cd", "Cd", "Cd", "Cd", "Cd", "Cd", "Cd", "Cd", "Cd", "Cd", "Cd", "Cd", "Cd", "Cd", "Cd", "Cd", "Cd"], "positions_angstrom": [[6.099, 8.595, 13.261], [8.187, 3.135, 13.257], [7.15, 5.87, 13.257], [4.073, 3.122, 13.272], [1.009, 0.368, 13.277], [5.11, 0.366, 13.29], [10.193, 8.592, 13.256], [9.142, 11.326, 13.262], [8.218, 9.401, 13.142], [5.179, 6.685, 13.159], [9.292, 6.672, 13.135], [6.198, 3.948, 13.137], [3.158, 1.201, 13.18], [2.116, 3.952, 13.154], [7.146, 12.124, 13.17], [4.189, -1.552, 13.139], [7.194, 10.583, 11.515], [4.137, 7.853, 11.513], [8.243, 7.847, 11.51], [5.181, 5.118, 11.52], [2.116, 2.372, 11.533], [6.224, 2.377, 11.523], [11.302, 10.589, 11.522], [3.158, -0.359, 11.53], [6.188, 8.631, 11.19], [3.126, 5.903, 11.194], [7.236, 5.9, 11.19], [4.166, 3.156, 11.202], [1.108, 0.418, 11.204], [5.215, 0.418, 11.21], [10.29, 8.635, 11.187], [9.242, 11.374, 11.195], [5.179, 9.817, 9.587], [7.268, 4.341, 9.589], [6.223, 7.078, 9.587], [3.159, 4.341, 9.592], [5.25, -1.133, 9.595], [4.204, 1.602, 9.595], [9.285, 9.818, 9.59], [8.24, 12.554, 9.592], [7.242, 10.604, 9.279], [4.179, 7.867, 9.279], [8.287, 7.867, 9.279], [5.224, 5.13, 9.279], [2.16, 2.392, 9.279], [6.268, 2.392, 9.279], [11.351, 10.604, 9.279], [3.204, -0.345, 9.279], [7.293, 9.055, 7.664], [4.23, 6.318, 7.664], [8.338, 6.318, 7.664], [5.274, 3.58, 7.664], [2.211, 0.843, 7.664], [6.319, 0.843, 7.664], [6.248, 11.792, 7.664], [10.357, 11.792, 7.664], [5.229, 9.835, 7.373], [7.318, 4.36, 7.373], [6.273, 7.097, 7.373], [3.21, 4.36, 7.373], [5.299, -1.114, 7.373], [4.254, 1.623, 7.373], [9.337, 9.835, 7.373], [8.292, 12.572, 7.373], [5.314, 8.299, 5.837], [7.404, 2.825, 5.837], [6.359, 5.562, 5.837], [3.295, 2.825, 5.837], [0.232, 0.087, 5.837], [4.34, 0.087, 5.837], [9.423, 8.299, 5.837], [8.378, 11.036, 5.837], [7.313, 9.062, 5.5], [4.25, 6.325, 5.5], [8.358, 6.325, 5.5], [5.294, 3.588, 5.5], [2.231, 0.85, 5.5], [6.339, 0.85, 5.5], [6.268, 11.799, 5.5], [10.377, 11.799, 5.5], [6.229, -0.621, 15.331], [8.839, -1.859, 16.452], [8.359, 1.049, 16.142], [8.177, 4.089, 15.489], [10.98, -0.29, 15.676], [10.703, 2.646, 16.0], [10.21, 5.869, 16.028], [9.935, 8.752, 15.701], [12.682, 4.563, 15.48], [12.646, 7.682, 15.927], [11.662, 10.888, 15.978], [14.428, 9.876, 15.304], [6.179, -1.731, 18.254], [8.741, -3.172, 19.071], [8.542, -0.143, 19.045], [8.539, 2.839, 18.552], [6.009, 1.218, 18.525], [11.108, 1.414, 18.829], [11.051, 4.397, 18.671], [10.948, 7.39, 18.568], [8.448, 5.772, 18.659], [13.521, 6.008, 18.777], [13.451, 8.995, 18.511], [10.849, 10.322, 18.831], [5.249, -0.344, 21.631], [7.825, -1.712, 21.631], [7.72, 1.253, 21.631], [7.616, 4.218, 21.631], [10.297, -0.116, 21.631], [10.192, 2.85, 21.631], [10.088, 5.815, 21.631], [9.983, 8.781, 21.631], [12.664, 4.447, 21.631], [12.56, 7.412, 21.631], [12.455, 10.377, 21.631], [15.031, 9.009, 21.631], [6.142, -1.788, 24.416], [8.719, -3.157, 24.416], [8.614, -0.192, 24.416], [8.51, 2.774, 24.416], [6.038, 1.177, 24.416], [11.086, 1.405, 24.416], [10.981, 4.371, 24.416], [10.877, 7.336, 24.416], [8.405, 5.739, 24.416], [13.453, 5.967, 24.416], [13.349, 8.933, 24.416], [10.772, 10.301, 24.416]]}, "structure_relaxed_by_DFT": {"cell_angstrom": [[5.153, -2.737, 0.0], [7.102, 13.686, 0.0], [0.0, 0.0, 29.917]], "elements": ["N", "N", "N", "N", "N", "N", "N", "N", "Ta", "Ta", "Ta", "Ta", "Ta", "Ta", "Ta", "Ta", "N", "N", "N", "N", "N", "N", "N", "N", "Ta", "Ta", "Ta", "Ta", "Ta", "Ta", "Ta", "Ta", "N", "N", "N", "N", "N", "N", "N", "N", "Ta", "Ta", "Ta", "Ta", "Ta", "Ta", "Ta", "Ta", "N", "N", "N", "N", "N", "N", "N", "N", "Ta", "Ta", "Ta", "Ta", "Ta", "Ta", "Ta", "Ta", "N", "N", "N", "N", "N", "N", "N", "N", "Ta", "Ta", "Ta", "Ta", "Ta", "Ta", "Ta", "Ta", "Cd", "Cd", "Cd", "Cd", "Cd", "Cd", "Cd", "Cd", "Cd", "Cd", "Cd", "Cd", "Cd", "Cd", "Cd", "Cd", "Cd", "Cd", "Cd", "Cd", "Cd", "Cd", "Cd", "Cd", "Cd", "Cd", "Cd", "Cd", "Cd", "Cd", "Cd", "Cd", "Cd", "Cd", "Cd", "Cd", "Cd", "Cd", "Cd", "Cd", "Cd", "Cd", "Cd", "Cd", "Cd", "Cd", "Cd", "Cd"], "positions_angstrom": [[6.054, 8.585, 13.266], [8.15, 3.131, 13.269], [7.124, 5.857, 13.244], [4.006, 3.116, 13.275], [0.987, 0.356, 13.26], [5.057, 0.363, 13.27], [10.192, 8.59, 13.266], [9.173, 11.315, 13.258], [8.243, 9.401, 13.13], [5.198, 6.682, 13.124], [9.304, 6.698, 13.09], [6.199, 3.959, 13.114], [3.141, 1.209, 13.133], [2.102, 3.98, 13.131], [7.253, 12.135, 13.122], [4.214, -1.551, 13.083], [7.21, 10.581, 11.516], [4.137, 7.853, 11.509], [8.249, 7.848, 11.506], [5.172, 5.123, 11.513], [2.109, 2.379, 11.523], [6.215, 2.382, 11.516], [11.321, 10.578, 11.509], [3.164, -0.361, 11.513], [6.187, 8.629, 11.184], [3.114, 5.902, 11.194], [7.228, 5.9, 11.181], [4.149, 3.16, 11.198], [1.103, 0.416, 11.18], [5.205, 0.423, 11.191], [10.303, 8.631, 11.19], [9.253, 11.363, 11.18], [5.185, 9.817, 9.586], [7.268, 4.343, 9.586], [6.225, 7.082, 9.584], [3.16, 4.343, 9.591], [5.252, -1.129, 9.588], [4.206, 1.608, 9.592], [9.294, 9.815, 9.587], [8.248, 12.554, 9.584], [7.242, 10.604, 9.279], [4.179, 7.867, 9.279], [8.287, 7.867, 9.279], [5.224, 5.13, 9.279], [2.16, 2.392, 9.279], [6.268, 2.392, 9.279], [11.351, 10.604, 9.279], [3.204, -0.345, 9.279], [7.293, 9.055, 7.664], [4.23, 6.318, 7.664], [8.338, 6.318, 7.664], [5.274, 3.58, 7.664], [2.211, 0.843, 7.664], [6.319, 0.843, 7.664], [6.248, 11.792, 7.664], [10.357, 11.792, 7.664], [5.229, 9.835, 7.373], [7.318, 4.36, 7.373], [6.273, 7.097, 7.373], [3.21, 4.36, 7.373], [5.299, -1.114, 7.373], [4.254, 1.623, 7.373], [9.337, 9.835, 7.373], [8.292, 12.572, 7.373], [5.314, 8.299, 5.837], [7.404, 2.825, 5.837], [6.359, 5.562, 5.837], [3.295, 2.825, 5.837], [0.232, 0.087, 5.837], [4.34, 0.087, 5.837], [9.423, 8.299, 5.837], [8.378, 11.036, 5.837], [7.313, 9.062, 5.5], [4.25, 6.325, 5.5], [8.358, 6.325, 5.5], [5.294, 3.588, 5.5], [2.231, 0.85, 5.5], [6.339, 0.85, 5.5], [6.268, 11.799, 5.5], [10.377, 11.799, 5.5], [5.642, -0.46, 15.541], [8.102, -1.876, 16.176], [7.971, 1.061, 16.185], [7.936, 3.969, 15.631], [10.508, -0.332, 15.512], [10.467, 2.569, 15.888], [10.165, 5.704, 15.938], [10.032, 8.733, 15.679], [12.708, 4.395, 15.479], [12.597, 7.439, 15.934], [12.484, 10.405, 16.025], [15.054, 8.989, 15.661], [6.234, -1.89, 18.598], [8.83, -3.293, 18.738], [8.73, -0.3, 18.767], [8.635, 2.708, 18.583], [6.122, 1.069, 18.589], [11.205, 1.28, 18.661], [11.112, 4.253, 18.56], [10.952, 7.238, 18.487], [8.503, 5.636, 18.614], [13.537, 5.848, 18.674], [13.422, 8.813, 18.73], [10.832, 10.193, 18.602], [5.348, -0.463, 21.389], [7.925, -1.832, 21.389], [7.82, 1.133, 21.389], [7.715, 4.099, 21.389], [10.396, -0.235, 21.389], [10.292, 2.73, 21.389], [10.187, 5.695, 21.389], [10.082, 8.661, 21.389], [12.764, 4.327, 21.389], [12.659, 7.292, 21.389], [12.554, 10.258, 21.389], [15.131, 8.889, 21.389], [6.242, -1.908, 24.174], [8.818, -3.277, 24.174], [8.714, -0.311, 24.174], [8.609, 2.654, 24.174], [6.137, 1.057, 24.174], [11.186, 1.286, 24.174], [11.081, 4.251, 24.174], [10.976, 7.216, 24.174], [8.504, 5.619, 24.174], [13.553, 5.848, 24.174], [13.448, 8.813, 24.174], [10.872, 10.182, 24.174]]}, "work_of_adhesion_is_capped": "The calculated work to part is larger than the metal's own work of cohesion, so the work of adhesion is the latter. The work to part is the interface's, and a margin of under about 0.1 J/m² doesn't settle which would break first.", "run_times": ["search of a film's placings with PET-MAD (128 atoms): 77 s on 16 vCPUs (AMD EPYC).", "r²SCAN+rVV10 relaxation of a slab, 5 runs (48 to 128 atoms): 52 to 1,775 s each on 16 vCPUs (AMD EPYC, Intel Xeon)."]}